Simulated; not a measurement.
{"formula": "PdPt7Bi2P2", "space_group": "I4/mmm", "property": "orbital make-up of the electronic states", "method": {"name": "r²SCAN, with Löwdin's projections of the states", "program": "our DFT code", "known_error": "In our tests on 61 crystals, our DFT code and VASP agreed within 0.05 eV on a centre and 1 point on a share nine times in ten, but another choice of orbitals often changes a share by 10 to 60% of itself, and typically moves a centre by 0.1 eV, or by 0.3 for an early metal's d and 0.7 for a metal's p."}, "notes": ["Our DFT code projects the states on free atoms' orbitals, made orthogonal by Löwdin's method, and our own script averages over energy, so counts and shares are approximate.", "A shell's centre is the mean energy of the middle 80% of its filled states, over all its element's atoms, and its marks are the means around their 10% and 90% points. Its count includes its share of the bonds, so a formally empty shell has one too.", "Energies are from the Fermi level, and states are counted down to −12 eV, or −17 for Bi 6s, Bi 6p and P 3p. A shell may have gaps between its marks, so its centre is a mean and needn't be a level. Weight in a distant band can pull a mark far out, and the centre too.", "Densities of states are of both spins, and are converged to about 5%, except beside narrow peaks and in dips. Those at the Fermi level are averaged over about 0.1 eV, so beside a steep edge they take in its tail.", "The rest of the states lies in shells that aren't named, such as most elements' outer s, or in no orbital, as between the atoms. Most metals' empty p shells aren't projected on, so their neighbours' counts and shares take in part of that weight.", "These states are calculated without spin–orbit coupling, which would split Bi 6p and Pt 5d."], "values": {"filled_shells": {"Pd 4d": {"electrons_per_atom": 9.3, "centre_eV": -2.63, "lower_mark_eV": -5.1, "upper_mark_eV": -0.6}, "Pt 5d": {"electrons_per_atom": 8.9, "centre_eV": -3.53, "lower_mark_eV": -6.0, "upper_mark_eV": -1.2}, "Bi 6s": {"electrons_per_atom": 1.9, "centre_eV": -11.02, "lower_mark_eV": -12.6, "upper_mark_eV": -4.5}, "Bi 6p": {"electrons_per_atom": 3.0, "centre_eV": -3.52, "lower_mark_eV": -6.4, "upper_mark_eV": -0.7}, "P 3p": {"electrons_per_atom": 3.4, "centre_eV": -5.25, "lower_mark_eV": -7.5, "upper_mark_eV": -1.3}}, "states_at_the_fermi_level_per_eV_per_atom": 0.52, "mean_states_per_eV_per_atom_in_ranges_from_the_fermi_level": {"−1.5 to 0 eV": 0.78, "−0.3 to 0 eV": 0.56, "0 to 0.3 eV": 0.47, "0 to 1.5 eV": 0.41}, "shares_at_the_fermi_level_percent": {"Pt 5d": 45, "Pd 4d": 14, "Bi 6p": 13, "P 3p": 11, "Bi 6s": 2, "the rest": 14}, "states_at_the_fermi_level_per_eV_per_atom_of_its_element": {"Pd 4d": 0.9, "Pt 5d": 0.41, "Bi 6s": 0.05, "Bi 6p": 0.42, "P 3p": 0.36}}, "structure": {"cell": {"a": 3.927, "c": 29.247}, "sites": [["Pd", "2a", 0, 0, 0], ["Pt", "2b", 0, 0, 0.5], ["Pt", "4e", 0, 0, 0.3074], ["Pt", "8g", 0, 0.5, 0.0707], ["Bi", "4e", 0, 0, 0.21], ["P", "4e", 0, 0, 0.3853]], "relaxed_in": "r²SCAN", "starting_structure": "a calculated one from the Alexandria database"}, "ground_state": {"method": "r²SCAN", "program": "our DFT code", "energy_above_hull_meV_per_atom": 24, "magnetic_order": "none"}, "notes_on_the_results": {"notes": ["Within 1.5 eV of the Fermi level the density of states, per eV and atom and averaged over about 0.1 eV, is highest (1.23) at −0.80 eV. Within 1.5 eV of the Fermi level it is lowest (0.32) at +1.15 eV."]}, "run_times": {"this_property": ["Our DFT code, r²SCAN single point with density of states (12 atoms, 9×9×9 k-mesh, 17×17×17 k-mesh for the density of states): 64 s on 16 vCPUs (Intel Xeon)."]}}